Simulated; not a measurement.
{"formula": "Fe3Ga", "space_group": "P6_3/mmc", "property": "phonon-limited electrical resistivity", "method": {"name": "Harmonic phonons and their coupling to each spin's electrons by linear response in PBEsol, without spin–orbit coupling, and then the Boltzmann equation with the spins held in the ground state's order, whose result our own script scales to the converged plasma energies", "program": "dft", "known_error": "It leaves out magnons and disorder of the spins, and in our tests it gave 0.24 to 0.79 times the measured resistivities of seven magnets that are ordered at 300 K, and Fe's current a polarisation of 21%, against 77% measured in a film (arXiv:2412.20531)."}, "notes": ["The mesh of phonons stands for a supercell 12 Å wide.", "The resistivity that is given without an axis is the inverse of the conductivity's mean over directions, any mean free path is a mean too, and each plasma energy a root mean square.", "The current is shared between the spins by Ziman's formula, as if only phonons scattered, and no collision flipped a spin.", "Magnons and disorder of the spins are left out. They add to the resistivity and mix the two spins' currents, the more so the nearer the ordering temperature is, which isn't calculated here.", "A magnet's phonons are interpolated plainly, with no correction from the mesh for the Fermi surface, which can put λ a fifth or more off.", "These numbers are for spins that are held in order, which can itself make directions differ. If the real crystal orders only below 300 K, or not at all, then at 300 K its current isn't polarised, and any disordered moments may scatter more than the phonons do.", "It's in PBEsol since the DFT code's linear response in r²SCAN doesn't take magnets.", "The remaining notes are on the crystal's structure and ground state.", "A real form can lie above another if it is made at high pressure or temperature. DFT can also misrank two forms, as r²SCAN puts rutile above anatase, and hcp Co above bcc.", "r²SCAN puts the magnetic metals Cr, Fe and Co too low in energy beside many of their compounds, so one that has been made can seem unstable, most of all where that element is among its competing phases.", "r²SCAN can give a metal moments that are too large, or that the real one lacks, and can choose the wrong order."], "caution": "Some of these results are doubtful; see the notes after them.", "values": {"resistivity_300K_microohm_cm": 38, "resistivity_by_axis_300K_microohm_cm": {"a": 46, "c": 28}, "current_weighted_mean_free_path_300K_nm": 7.3, "currents_spin_polarisation_towards_the_majority_percent": 44, "largest_size_of_that_polarisation_along_any_direction_percent": 48, "carriers_by_spin": {"majority": {"plasma_energy_eV": 2.3, "states_at_fermi_level_per_eV_per_atom": 0.45, "electron_phonon_coupling_lambda": 0.24, "transport_electron_phonon_coupling": 0.29}, "minority": {"plasma_energy_eV": 1.8, "states_at_fermi_level_per_eV_per_atom": 0.35, "electron_phonon_coupling_lambda": 0.48, "transport_electron_phonon_coupling": 0.48}}}, "structure": {"cell": {"a": 5.163, "c": 4.228}, "sites": [["Fe", "6h", 0.8405, 0.681, 0.25], ["Ga", "2c", "1/3", "2/3", 0.25]], "relaxed_in": "r²SCAN", "starting_structure": "a calculated one from the Materials Project"}, "ground_state": {"method": "r²SCAN", "program": "dft", "energy_above_hull_meV_per_atom": 38, "magnetic_order": "ferromagnetic"}, "notes_on_the_results": {"notes": ["The values aren't for the structure given, but for the one to which it relaxes again in PBEsol, where its volume is 5.3% smaller. The moments within its atoms' spheres are 18% below the ground state's, and its net moment is 6.34 μB per formula unit, against the ground state's 7.38.", "Any mean free path isn't scaled to the converged plasma energies, and its convergence wasn't checked. With an eighth of the points on the mesh for the Fermi surface, the resistivity differs by up to 1%. For a spin that carries much of the current, the density of states on the mesh for the Fermi surface is 4% above the converged one, so λ is probably about as much too high. The phonons' own mesh wasn't refined. The phonons were calculated directly at none of the wavevectors that would double the primitive cell, so an instability there could be missed.", "The remaining notes are on the crystal's structure and ground state.", "The crystal lies 38 meV per atom above another structure of this formula, a measured one (COD 1525358) in space group Pm-3m."]}, "run_times": {"this_property": ["PBEsol single point, 2 runs (8 atoms, spin-polarised): 9 s (150 k-points) and 16 s (1,200 k-points) on 4 vCPUs (AMD EPYC).", "PBEsol relaxation (8 atoms, 441 k-points, spin-polarised, 6 steps): 16 s on 4 vCPUs (AMD EPYC).", "PBEsol DFPT electron–phonon coupling with its ground state and Boltzmann resistivity (8 atoms, 9×9×9 k-mesh, 3×3×3 q-mesh, 20×20×20 fine k- and q-mesh, spin-polarised): 46 min on 60 vCPUs (Intel Xeon).", "Together these used 46 vCPU-hours."]}}